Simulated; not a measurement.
{"material": "amorphous SiO₂/largely crystalline HfO₂ with an oxide layer of 75% Rb and 25% Ta", "family": "dipole layers between amorphous silica and largely crystalline hafnia", "design": {"dopant": "Ta", "codopant": "Rb", "share": 75}, "added_cations_1e14_per_cm2": {"Rb": 5.44, "Ta": 1.81}, "method": "Learned potentials made this structure. NEP89 quenched the two films, and PET-MAD relaxed them, and then, with every mass set to 25 u, melted the middle of the stack at 5000 K, held it at 3200 K for 4.5 ps, cooled it to 1400 K in 9 ps and then to 100 K, and relaxed it. r²SCAN at 500 eV (PAW, Γ point, dipole correction) then relaxed it for up to 12 steps, towards 0.12 eV/Å. Atoms tagged 0 stayed where the potentials put them, and those tagged 2 moved as one body. The undoped stacks' and crystalline oxides' values were calculated beforehand in the DFT code, with the same PAW files. A threshold shift is the vacuum step of a blank, which is the same stack with a layer of HfO₂, less this stack's.", "check_against_measurements": "This method missed its check: for six elements, differences between mean shifts were 0.32 V off, where 0.25 was allowed and predicting no change gives 0.44. That supports a large change's direction, and not its size. The other quantities are unchecked. No measured shift was compared for Rb.", "limits": "There is no silicon channel, gate metal or fixed charge, and the layer was put at the interface by hand. The potentials have no explicit long-range electrostatics. PET-MAD's energies favour large dipoles more than r²SCAN's do, so it probably exaggerates differences between layers. The slab's free faces can set its gap. The melt's height is fixed by an assumed volume for each oxide, which the added thickness mostly repeats.", "note": "This is one small glass. Its step scatters from glass to glass by 0.6 to 1.2 V, depending on the layer, so only the mean of many is a prediction. A state's shares are as the DFT code divides it among the atoms, and another division would give other shares.", "zero_of_the_shifts": "The blank only adds HfO₂ to HfO₂, which should shift nothing, yet its vacuum step lies 0.26 ± 0.05 V from that of the stack with no layer, for an unknown cause. So the zero of these shifts is unsure by about that much, and those from the blank were mostly more negative than the measured ones.", "threshold_shift_of_all_cells_V": {"mean": -1.514, "standard_error": 0.102, "cells": 122, "mean_from_the_stack_with_no_layer": -1.242}, "r2SCAN": {"vacuum_step_hafnia_less_silica_eV": -0.578, "slab_gap_eV": 3.766, "highest_filled_state_shares": {"O": 0.95, "Si": 0.0, "Hf": 0.0, "Rb": 0.02, "Ta": 0.02}, "lowest_empty_state_shares": {"O": 0.41, "Si": 0.0, "Hf": 0.59, "Rb": 0.0, "Ta": 0.0}, "threshold_shift_V": -1.097, "largest_force_left_eV_per_angstrom": 0.113, "dopants": {"Rb": {"effective_coordination_number": 4.23, "oxygen_bond_angstrom": 2.835, "share_of_its_oxygens_on_Si": 0.59, "share_of_its_oxygens_on_Hf": 0.32}, "Ta": {"effective_coordination_number": 4.13, "oxygen_bond_angstrom": 1.889, "share_of_its_oxygens_on_Si": 0.2, "share_of_its_oxygens_on_Hf": 0.6}}, "Si_O_Si_bridges": 45, "oxygens_on_one_Si": 6, "O_O_bonds": 0}, "structure_from_the_learned_potentials": {"cell_angstrom": [10.5, 10.5, 30.0], "elements": "O O O Si O O O Si Si Si O O O O Si O O O O O O O O O O Si Si O O O Si Si O Si O O Si O O O Si Si Si O Si O O Si O O O O O O O O Si O Si O O Si Si O Si O Si Si O Si O O O Hf O O Hf O O Hf O O O Hf O O Hf Hf Hf O O Hf Hf O O O Hf Hf O O O O O O O Hf O Hf Hf Hf O O O O O O O Hf O O Hf O O Hf O Hf O O O Hf Hf O Hf O O O O O O O O Hf Hf O O O Rb Ta Rb O Rb Ta O Rb O Rb O Rb O O", "tags": "1001110110101101100000101001101011100010000010100111001000101100001101112212211111121222211122112122221221111212122211112211211111112121122221211111111111111111", "positions_angstrom": [[1.342, 10.494, 12.025], [8.244, 7.063, 5.355], [1.873, 1.411, 7.174], [9.883, 5.397, 15.642], [3.606, 5.944, 12.553], [2.234, 6.019, 10.321], [1.326, 9.439, 7.443], [7.069, 6.609, 11.049], [0.122, 3.021, 9.564], [7.905, 9.722, 8.65], [6.5, 3.268, 14.261], [9.821, 8.393, 6.633], [7.934, 8.066, 11.318], [5.615, 5.594, 15.785], [4.308, 3.884, 6.563], [0.066, 2.062, 13.247], [3.78, 3.983, 10.788], [9.495, 9.501, 8.98], [7.973, 9.884, 5.439], [5.726, 4.216, 5.84], [7.394, 2.097, 5.707], [3.8, 10.243, 7.668], [9.185, 10.478, 11.978], [7.485, 3.846, 7.756], [7.454, 5.948, 9.538], [7.238, 3.66, 6.144], [0.405, 1.994, 6.923], [1.48, 4.291, 12.256], [5.449, 7.071, 10.968], [1.698, 5.361, 7.91], [5.151, 9.958, 13.156], [2.68, 9.256, 8.291], [2.106, 3.142, 14.613], [2.703, 9.819, 11.391], [10.461, 1.986, 10.774], [7.784, 0.582, 7.769], [1.443, 4.853, 6.379], [3.001, 4.612, 5.869], [1.723, 3.388, 9.397], [8.394, 4.509, 5.365], [8.338, 4.94, 8.614], [3.43, 1.327, 7.564], [1.965, 6.646, 8.849], [0.536, 7.417, 8.906], [7.793, 9.679, 11.507], [4.382, 4.26, 8.167], [9.514, 4.235, 9.592], [0.031, 8.687, 8.036], [7.431, 8.528, 7.612], [2.45, 9.836, 9.789], [4.048, 10.5, 12.0], [5.057, 0.079, 14.567], [0.649, 3.451, 6.286], [0.347, 5.81, 5.576], [7.219, 10.121, 10.039], [4.195, 2.248, 6.476], [9.213, 5.822, 5.891], [9.158, 5.789, 7.518], [2.737, 5.021, 11.53], [9.852, 1.128, 6.043], [4.95, 8.291, 13.233], [0.938, 3.462, 13.653], [8.248, 0.815, 6.216], [3.086, 7.684, 8.23], [8.273, 8.459, 6.196], [10.147, 2.132, 8.319], [4.292, 7.37, 12.081], [3.389, 3.446, 9.306], [3.798, 1.894, 9.036], [0.02, 0.968, 12.014], [2.933, 8.224, 11.668], [6.667, 10.189, 12.531], [9.215, 0.974, 22.369], [5.292, 9.81, 23.07], [7.984, 8.445, 18.202], [4.018, 2.668, 24.268], [5.491, 6.131, 22.758], [2.717, 6.021, 20.353], [9.541, 7.906, 22.037], [3.904, 4.311, 20.128], [7.589, 2.911, 17.235], [0.223, 6.546, 20.573], [4.924, 0.56, 18.668], [2.911, 7.693, 24.014], [9.924, 2.07, 18.338], [1.123, 4.344, 22.575], [5.385, 2.597, 22.727], [7.845, 0.931, 23.906], [0.453, 6.34, 22.557], [0.119, 9.745, 17.0], [5.22, 2.421, 20.568], [9.013, 1.385, 20.011], [2.671, 4.346, 23.877], [3.472, 9.648, 24.463], [8.98, 3.842, 22.126], [7.519, 6.546, 21.644], [0.052, 2.542, 22.834], [3.66, 0.698, 20.227], [6.09, 8.079, 23.559], [6.94, 5.918, 24.255], [3.877, 4.251, 22.232], [6.405, 4.316, 22.35], [0.103, 4.32, 19.385], [8.805, 9.452, 23.868], [1.216, 8.288, 23.105], [1.224, 5.974, 18.918], [8.299, 5.76, 19.103], [6.404, 9.517, 19.315], [7.058, 4.909, 20.41], [8.066, 7.552, 23.429], [8.154, 9.144, 15.528], [9.214, 2.6, 24.387], [7.676, 9.043, 20.73], [1.54, 2.676, 24.44], [1.641, 6.102, 24.318], [1.195, 0.685, 22.899], [5.162, 8.053, 18.769], [8.915, 7.594, 19.999], [0.267, 2.081, 20.788], [5.214, 6.015, 20.718], [10.302, 9.781, 22.306], [3.944, 7.721, 22.356], [2.55, 4.266, 18.528], [6.1, 2.306, 18.544], [6.228, 10.488, 24.645], [9.058, 4.05, 18.061], [10.181, 9.838, 20.202], [2.782, 2.554, 20.452], [10.355, 7.594, 18.418], [3.807, 7.798, 20.152], [1.282, 2.677, 19.135], [2.385, 7.761, 18.483], [7.977, 4.244, 23.753], [2.047, 0.758, 18.663], [6.508, 0.869, 22.341], [5.664, 4.322, 19.02], [7.484, 0.707, 18.879], [6.738, 2.683, 24.236], [9.37, 5.977, 23.765], [3.894, 0.871, 22.392], [4.096, 5.959, 24.276], [1.168, 9.38, 18.78], [2.77, 1.067, 24.038], [2.527, 9.446, 20.406], [5.132, 2.882, 16.853], [8.417, 4.887, 16.125], [10.138, 6.736, 12.346], [9.279, 8.46, 16.718], [3.04, 5.302, 15.805], [9.95, 7.011, 15.522], [3.142, 1.14, 15.976], [6.419, 3.994, 15.884], [5.042, 9.599, 20.891], [8.077, 1.137, 14.841], [7.915, 3.12, 19.771], [5.558, 8.228, 16.026], [0.228, 5.007, 16.998], [6.501, 3.105, 11.619], [7.486, 5.602, 12.152], [10.393, 4.616, 14.297]]}, "structure_after_r2SCAN": {"cell_angstrom": [10.5, 10.5, 30.0], "elements": "O O O Si O O O Si Si Si O O O O Si O O O O O O O O O O Si Si O O O Si Si O Si O O Si O O O Si Si Si O Si O O Si O O O O O O O O Si O Si O O Si Si O Si O Si Si O Si O O O Hf O O Hf O O Hf O O O Hf O O Hf Hf Hf O O Hf Hf O O O Hf Hf O O O O O O O Hf O Hf Hf Hf O O O O O O O Hf O O Hf O O Hf O Hf O O O Hf Hf O Hf O O O O O O O O Hf Hf O O O Rb Ta Rb O Rb Ta O Rb O Rb O Rb O O", "tags": "1001110110101101100000101001101011100010000010100111001000101100001101112212211111121222211122112122221221111212122211112211211111112121122221211111111111111111", "positions_angstrom": [[1.375, 10.39, 11.986], [8.244, 7.063, 5.355], [1.873, 1.411, 7.174], [10.462, 4.796, 16.036], [3.634, 5.848, 12.538], [2.243, 5.988, 10.307], [1.326, 9.439, 7.443], [7.01, 6.549, 11.028], [0.113, 3.006, 9.579], [7.905, 9.722, 8.65], [7.21, 2.86, 14.64], [9.821, 8.393, 6.633], [7.957, 7.945, 11.353], [6.145, 5.01, 16.245], [4.308, 3.884, 6.563], [0.222, 1.896, 13.249], [3.765, 3.95, 10.778], [9.495, 9.501, 8.98], [7.973, 9.884, 5.439], [5.726, 4.216, 5.84], [7.394, 2.097, 5.707], [3.8, 10.243, 7.668], [9.219, 10.387, 11.958], [7.485, 3.846, 7.756], [7.46, 5.937, 9.541], [7.238, 3.66, 6.144], [0.405, 1.994, 6.923], [1.484, 4.215, 12.259], [5.42, 7.075, 10.894], [1.698, 5.361, 7.91], [5.215, 9.757, 13.233], [2.68, 9.256, 8.291], [2.607, 2.786, 14.236], [2.756, 9.729, 11.416], [10.469, 1.936, 10.772], [7.784, 0.582, 7.769], [1.443, 4.853, 6.379], [3.001, 4.612, 5.869], [1.714, 3.373, 9.388], [8.394, 4.509, 5.365], [8.338, 4.94, 8.614], [3.43, 1.327, 7.564], [1.965, 6.646, 8.849], [0.536, 7.417, 8.906], [7.828, 9.565, 11.506], [4.382, 4.26, 8.167], [9.515, 4.226, 9.586], [0.031, 8.687, 8.036], [7.431, 8.528, 7.612], [2.535, 9.808, 9.81], [4.096, 10.359, 12.114], [5.201, -0.2, 14.682], [0.649, 3.451, 6.286], [0.347, 5.81, 5.576], [7.217, 10.02, 10.058], [4.195, 2.248, 6.476], [9.213, 5.822, 5.891], [9.158, 5.789, 7.518], [2.71, 4.978, 11.514], [9.852, 1.128, 6.043], [4.993, 8.102, 13.264], [1.241, 3.192, 13.608], [8.248, 0.815, 6.216], [3.086, 7.684, 8.23], [8.273, 8.459, 6.196], [10.147, 2.132, 8.319], [4.299, 7.274, 12.063], [3.382, 3.441, 9.295], [3.798, 1.894, 9.036], [0.068, 0.874, 11.976], [2.956, 8.138, 11.679], [6.72, 10.012, 12.579], [9.842, 0.215, 22.684], [5.918, 9.052, 23.385], [8.603, 7.743, 18.53], [4.644, 1.909, 24.582], [6.117, 5.373, 23.072], [3.358, 5.277, 20.666], [10.173, 7.151, 22.349], [4.544, 3.571, 20.434], [8.237, 2.217, 17.533], [0.852, 5.795, 20.879], [5.572, -0.172, 18.981], [3.538, 6.935, 24.329], [10.568, 1.341, 18.661], [1.75, 3.585, 22.889], [6.011, 1.839, 23.042], [8.471, 0.173, 24.22], [1.08, 5.582, 22.872], [0.734, 9.113, 17.38], [5.861, 1.673, 20.863], [9.65, 0.632, 20.318], [3.297, 3.588, 24.192], [4.098, 8.89, 24.777], [9.597, 3.076, 22.436], [8.156, 5.783, 21.963], [0.679, 1.784, 23.149], [4.304, -0.035, 20.541], [6.717, 7.321, 23.874], [7.566, 5.16, 24.569], [4.504, 3.492, 22.546], [7.032, 3.558, 22.665], [0.753, 3.589, 19.692], [9.432, 8.694, 24.182], [1.843, 7.53, 23.419], [1.874, 5.25, 19.243], [8.943, 5.009, 19.44], [7.034, 8.785, 19.637], [7.697, 4.154, 20.74], [8.692, 6.794, 23.744], [8.795, 8.47, 15.806], [9.84, 1.842, 24.702], [8.299, 8.288, 21.058], [2.166, 1.918, 24.754], [2.268, 5.344, 24.633], [1.822, -0.074, 23.214], [5.795, 7.341, 19.052], [9.547, 6.843, 20.328], [0.893, 1.337, 21.107], [5.857, 5.271, 21.023], [10.929, 9.023, 22.62], [4.571, 6.962, 22.67], [3.19, 3.518, 18.828], [6.747, 1.563, 18.838], [6.855, 9.73, 24.96], [9.71, 3.315, 18.404], [10.824, 9.108, 20.525], [3.425, 1.819, 20.789], [10.984, 6.887, 18.727], [4.46, 7.059, 20.455], [1.925, 1.934, 19.484], [3.026, 7.025, 18.802], [8.604, 3.486, 24.067], [2.704, 0.034, 18.986], [7.135, 0.111, 22.655], [6.311, 3.573, 19.328], [8.13, -0.034, 19.173], [7.365, 1.925, 24.55], [9.996, 5.218, 24.08], [4.521, 0.113, 22.706], [4.722, 5.201, 24.591], [1.819, 8.657, 19.116], [3.397, 0.309, 24.353], [3.165, 8.706, 20.722], [5.781, 2.174, 17.139], [8.995, 4.342, 16.569], [9.553, 6.463, 13.213], [9.889, 7.847, 17.088], [3.554, 4.677, 15.953], [10.583, 6.403, 15.941], [3.427, 0.938, 16.163], [7.035, 3.438, 16.315], [5.669, 8.846, 21.202], [8.368, 0.461, 14.949], [8.556, 2.371, 20.08], [6.037, 7.731, 16.14], [0.884, 4.266, 17.275], [6.017, 3.053, 12.314], [7.229, 5.522, 12.174], [10.816, 4.163, 14.586]]}, "run_times": ["melt and quench of 2 cells with the learned potential PET-MAD, 64 runs (160 atoms): 2,483 to 6,581 s each on 4 vCPUs (AMD EPYC, Intel Xeon).", "r²SCAN relaxation, 122 runs (160 atoms): 119 to 1,539 s each on 16 vCPUs (AMD EPYC, Intel Xeon).", "HSE06 single point, 3 runs (160 atoms): 380 to 467 s each on 16 vCPUs (AMD EPYC)."]}